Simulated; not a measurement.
{"formula": "KTiO(AsO4)", "space_group": "Pna2_1", "property": "the electronic and static permittivities, Born charges and optical vibrations at Γ", "method": {"name": "the dielectric response, starting from the crystal as relaxed in PBEsol", "program": "our DFT code", "run_in": "PBEsol", "as_run": ["Our DFT code calculated the response to a field and the vibrations at Γ by perturbation theory in PBEsol, for the relaxed crystal."], "by_quantity": ["birefringence: PBEsol, of the electrons alone, at long wavelengths; in size", "refractive index: PBEsol, of the electrons alone, at long wavelengths"], "in_general": "Perturbation theory gives the electronic permittivity and, except in most magnets, the Born charges. Where it can't take the ground state's functional, another stands in. Harmonic vibrations give the ions' part. Against measurements, r²SCAN's electronic permittivity was typically 5% off (HSE06's 2%), at worst 31% high or 66% low, and the top frequency 3%. Across 120 crystals, r²SCAN's static permittivity was typically 4% off below 20, and 21% above. Our DFT code gives the electrons' response and force constants. A repeat uses VASP. Our own scripts take slopes where runs give only forces or Berry phases, impose symmetry and sum rules, find the modes, and apply Gonze and Lee's formulas."}, "notes": ["Our DFT code calculated the response to a field and the vibrations at Γ by perturbation theory in PBEsol, for the relaxed crystal."], "values": {"electronic_permittivity": 3.81, "static_permittivity": 20.7, "refractive_index": 1.952, "birefringence": 0.131, "lowest_optical_vibration_at_Γ_in_cm⁻¹": 39, "highest_vibration_at_Γ_without_the_longitudinal_shift_in_cm⁻¹": 910, "highest_vibration_at_Γ_with_the_longitudinal_shift_in_cm⁻¹": 912}, "structure": {"cell": {"a": 13.142, "b": 6.58, "c": 10.776}, "sites": [["K", "4a", 0.1093, 0.2032, 0], ["K", "4a", 0.1269, 0.7785, 0.2564], ["Ti", "4a", 0.1271, 0.5077, 0.5576], ["Ti", "4a", 0.245, 0.7667, 0.81], ["As", "4a", 0.0026, 0.3326, 0.3021], ["As", "4a", 0.1806, 0.0102, 0.5514], ["O", "4a", 0.0053, 0.5351, 0.6666], ["O", "4a", 0.0133, 0.5042, 0.4167], ["O", "4a", 0.099, 0.8249, 0.8258], ["O", "4a", 0.1071, 0.1818, 0.2836], ["O", "4a", 0.1049, 0.2115, 0.581], ["O", "4a", 0.1065, 0.8081, 0.5153], ["O", "4a", 0.2169, 0.5653, 0.6744], ["O", "4a", 0.2192, 0.4551, 0.425], ["O", "4a", 0.2382, 0.54, 0.9287], ["O", "4a", 0.2414, 0.4701, 0.1747]], "relaxed_in": "PBEsol", "starting_structure": "a measured one from the Crystallography Open Database"}, "notes_on_the_results": {"notes": ["Electronic permittivity ε∞, with the ions held: 3.62 along a, 3.68 along b and 4.14 along c, with a mean of 3.81. Well below the gap and above the vibrations, the mean gives a refractive index of 1.952, and the birefringence is 0.131.", "Born charges in e, as means over directions, with their range over an element's sites: K +1.24 to +1.26, Ti +5.67 to +5.97, As +3.87 to +3.94, O −2.79 to −1.98.", "Static permittivity, with the ions free and the cell held: 14.7 along a, 17.0 along b and 30.3 along c, with a mean of 20.7. Of the 16.9 that the ions add to the mean, 1.69 comes from the vibration at 163 cm⁻¹ (kinetic energy 49% O, 35% Ti and 13% As). The lowest vibration that adds 0.1 or more is at 39 cm⁻¹ (51% O, 22% Ti and 22% As), and adds 0.27. The polar vibrations' mean frequency, weighted by what each adds and taken over inverse squares, is 137 cm⁻¹.", "Optical vibrations at Γ, without the longitudinal shift, run from 39 to 910 cm⁻¹, and number 189. The lowest one's kinetic energy is 51% O, 22% Ti and 22% As, and the highest one's 86% O and 11% As. With the field that a long polar wave brings, the highest frequency in any direction is 912 cm⁻¹."]}, "run_times": {"this_calculation": ["Our DFT code, PBEsol DFPT Γ-point phonons, permittivity and Born charges with their ground state (64 atoms, 12 k-points, further k-points of its own for the field's response): 11 min on 16 vCPUs (Intel Xeon)."]}}